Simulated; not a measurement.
{"formula": "CuGaOS", "space_group": "P2_1/c", "property": "dielectric response", "method": {"name": "r²SCAN perturbation theory, at 0 K", "program": "dft", "known_error": "In our tests against measurements, in r²SCAN, electronic permittivities over 5, in transition metals' compounds, were typically 16% too high (12 crystals)."}, "notes": ["In our tests on crystals that have gaps under 1.5 eV and no Pb or Bi, the electronic permittivity was up to 40% off.", "Our six compounds of Cu had electronic permittivities 15 to 38% too high.", "The indices and the reflectance, at normal incidence, hold well below the gap and above the vibrations, and the polarisability is by Clausius and Mossotti's relation. A single permittivity is a mean over directions, and the single index and the reflectance follow from the mean electronic permittivity. The principal indices are listed lowest first, and the birefringence is their spread.", "Tensors have x along a and y in the plane of a and b, and a Born tensor is that of the atom at its site's listed position, with a row for each direction of the field.", "The listed frequencies are harmonic, at Γ and transverse, with each degenerate set given once, and a negative one is imaginary. Stability away from Γ wasn't calculated.", "The remaining notes are on the crystal's structure and ground state.", "r²SCAN puts Cu's and Ag's filled d levels too high, so such a compound's gap is typically 0.6 to 1.1 eV too narrow, and can close."], "caution": "Some of these results are doubtful; see the notes after them.", "structure": {"cell": {"a": 8.685, "b": 5.255, "c": 5.884, "beta": 86.36}, "sites": [["Cu", "4e", 0.0231, 0.2452, 0.4938], ["Ga", "4e", 0.3911, 0.0846, 0.6725], ["O", "4e", 0.468, 0.1907, 0.3785], ["S", "4e", 0.1461, 0.5139, 0.2384]], "relaxed_in": "r²SCAN", "starting_structure": "a calculated one from the Open Quantum Materials Database"}, "values": {"static_permittivity": null, "electronic_permittivity": 6.23, "ionic_permittivity": null, "refractive_index": 2.5, "principal_refractive_indices": [2.458, 2.463, 2.564], "birefringence": 0.106, "reflectance_below_the_gap": 0.183, "electronic_polarisability_Å3_per_formula_unit": 10.2, "static_permittivity_tensor": null, "electronic_permittivity_tensor": [[6.54, 0, -0.13], [0, 6.06, 0], [-0.13, 0, 6.08]], "born_charges_e": [{"site": "Cu", "mean": 0.83, "tensor": [[0.65, -0.02, 0.03], [0.01, 0.88, -0.02], [0.01, 0.11, 0.95]]}, {"site": "Ga", "mean": 2.91, "tensor": [[4.03, -0.12, -0.37], [0.19, 2.29, 0.4], [-0.31, 0.39, 2.41]]}, {"site": "O", "mean": -2.49, "tensor": [[-2.98, 1.15, 0.25], [0.71, -2.16, 0.73], [0.22, 0.63, -2.32]]}, {"site": "S", "mean": -1.25, "tensor": [[-1.71, 0, 0.08], [0.1, -1.0, 0.02], [0.08, -0.01, -1.04]]}], "infrared_active_frequencies_cm-1": [25, 33, 39, 76, 91, 122, 151, 202, 224, 234, 246, 258, 260, 280, 317, 381, 405, 512, 539, 648, 671], "permittivity_that_each_adds": null, "other_optical_frequencies_cm-1": [-25, 40, 78, 82, 93, 109, 110, 139, 142, 176, 206, 243, 254, 265, 266, 269, 283, 341, 410, 444, 485, 517, 753, 796], "highest_polar_longitudinal_frequency_cm-1": 696}, "ground_state": {"method": "r²SCAN", "program": "dft", "energy_above_hull_meV_per_atom": 90, "magnetic_order": "none"}, "notes_on_the_results": {"notes": ["The least direct gap is only 0.44 eV in r²SCAN, whose gaps are usually too narrow, so the electronic permittivity and the figures that grow with it may be too large. In our tests r²SCAN's ε∞ was 7% above measurement in GaAs, but 29% in Cu₂O, whose band edge has d states.", "The static permittivity is too unsure to count as a result. A vibration at Γ is imaginary, at 25i cm⁻¹, so in r²SCAN the crystal would distort, unless zero-point motion or heat holds it. The ions' response holds only at a minimum. Moving the atoms along the vibration at 25i cm⁻¹ would lower the space group to P-1. As calculated, the static permittivity would be 9.48 along b, and from 8.82 to 11.4 in the plane of a and c, with a mean of 9.88.", "The lowest optical vibration's kinetic energy is 70% Cu and 29% S, and the highest one's 97% O.", "The structure's symmetry forbids piezoelectricity."]}, "run_times": {"this_property": ["r²SCAN DFPT Γ-point phonons, permittivity and Born charges with their ground state (16 atoms, 150 k-points, further k-points of its own for the field's response): 2.3 min on 16 vCPUs (AMD EPYC)."]}}